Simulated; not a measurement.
{"formula": "HfVInC", "space_group": "P6_3mc", "property": "magnetic ordering temperature, exchange couplings and magnons", "method": {"name": "r²SCAN linear response, with a classical Monte Carlo", "program": "The DFT code and UppASD 6.0.2"}, "notes": ["The spins are turned slightly, with all the electrons free to relax, and the energy is mapped on E = −Σ J e·e over pairs of unit vectors, so a positive J favours parallel spins.", "The model leaves out anisotropy, which can hold a collinear order against a small gain.", "The Curie–Weiss temperature is much rougher than an ordering temperature, and can have the wrong sign where couplings compete.", "A coupling's neighbours are the number of such pairs that an atom of its first site has, on average.", "The values leave out spin–orbit coupling.", "The remaining notes are on the crystal's structure and ground state.", "r²SCAN can give a metal moments that are too large, or that the real one lacks, and can choose the wrong order."], "caution": "Some of these results are doubtful; see the notes after them.", "structure": {"cell": {"a": 3.184, "c": 14.132}, "sites": [["Hf", "2b", "1/3", "2/3", 0], ["V", "2b", "1/3", "2/3", 0.3406], ["In", "2b", "1/3", "2/3", 0.6791], ["C", "2a", 0, 0, 0.4099]], "relaxed_in": "r²SCAN", "starting_structure": "a calculated one from the Open Quantum Materials Database"}, "values": {"neel_temperature_K": null, "mean_field_temperature_K": null, "curie_weiss_temperature_K": 110, "model_keeps_the_order": false, "magnon_bandwidth_meV": null, "mean_spins_with_what_they_induce_μB": {"V": 0.73}, "chief_couplings": [{"pair": "V–V", "distance_Å": 3.18, "neighbours": 6, "spins": "parallel", "J_meV": 8.1}, {"pair": "V–V", "distance_Å": 5.52, "neighbours": 6, "spins": "parallel", "J_meV": -1.7}, {"pair": "V–V", "distance_Å": 8.43, "neighbours": 12, "spins": "parallel", "J_meV": 0.29}, {"pair": "V–V", "distance_Å": 8.58, "neighbours": 12, "spins": "opposed", "J_meV": -0.18}, {"pair": "V–V", "distance_Å": 9.55, "neighbours": 6, "spins": "parallel", "J_meV": -1.4}]}, "ground_state": {"method": "r²SCAN", "program": "dft", "energy_above_hull_meV_per_atom": 68, "magnetic_order": "antiferromagnetic", "kind_of_order_is_decided_in_this_method": false}, "notes_on_the_results": {"notes": ["In this calculation it is a metal.", "All of one atom's couplings add up to: V +35.4 meV. In such a sum each counts as positive where it favours this order. The model fades them out between 12 and 24 Å, and each sum is of the faded ones, though the chief couplings are given whole. In the model, parallel spins lie 3.4 meV per spin above this order, with the structure held.", "Cooled in UppASD, the model ends in a spiral or canted state, 1.4 meV per spin below this order. That gain is 7.1% of the cooled state's energy. In that state the V–V pairs at 3.18 Å that are parallel in this order have a mean cosine of +0.90, and the V–V pairs at 9.55 Å that are parallel in this order have a mean cosine of +0.29.", "In a classical Monte Carlo (UppASD) the cooled state orders at 56 K, against 147 K in mean field. Since that state isn't the collinear order that was calculated, neither of its temperatures is given as a value. Couplings from small turns may not hold so far from the calculated order, so they suggest only that turning some spins would lower it. Moments this small change their size as they turn, which the model leaves out, so the temperatures may be wrong by a factor of two or more.", "The response is on a k-mesh of 1,024 points, with a smearing of 0.1 eV.", "A metal's distant couplings converge slowly. In our test on 142 metals of up to 16 atoms, by the force theorem, a k-mesh 1.5 times as fine, with the couplings faded out by 36 Å, changed the mean-field temperature by a median 1%. It changed those stiffnesses and magnon speeds that we would give as values by a median 3%, and one in ten by over 14%, and it reversed the order's stability against small turns in 9 of the metals.", "The remaining notes are on the crystal's structure and ground state.", "The magnetic order is undecided, since the lowest states are too close to rank with confidence."]}, "run_times": {"this_property": ["r²SCAN single point (8 atoms, 162 k-points, spin-polarised, light settings): 14 s on 4 vCPUs (Intel Xeon).", "r²SCAN single point with exchange couplings (8 atoms, 1,024 k-points, spin-polarised): 8.2 min on 16 vCPUs (Intel Xeon).", "UppASD, classical Heisenberg Monte Carlo temperature scan with the model's ground state (2 spins and 944 couplings per cell, supercells of some thousands of spins): 20 min on 2 vCPUs (Intel Xeon).", "Together these used 2.9 vCPU-hours."]}}